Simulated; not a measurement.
{"material": "amorphous Si₇₈Zr₂₂ oxide", "nominal_atomic_percent": {"O": 66.67, "Si": 26.0, "Zr": 7.33}, "how_its_cells_were_made": "The learned potential PET-MAD-S 1.6 cooled 6 melts of about 100 atoms (starting temperature 4000 to 4300 K) at 88 to 96 K/ps, with its pressure corrected to DFT's, to 45% of their starting temperature, and then to 300 K in a few ps. VASP, in r²SCAN+rVV10 without spin, then relaxed each glass's atoms and volume at 0 K. Springs kept the hot anions from pairing. So fast a quench leaves more disorder than a real glass has, and the composition may really crystallise or unmix.", "cell": "Number 5 of 6. One cell's values scatter about the glass's.", "atoms_in_the_cell": {"O": 68, "Si": 26, "Zr": 8}, "structure": {"method": "A learned potential's quench, last relaxed in r²SCAN+rVV10 by our DFT code.", "cubic_cell_side_angstrom": 11.349, "positions_angstrom": {"O": [[6.52, 11.25, 9.0], [1.66, 9.19, 11.0], [4.43, 2.86, 4.7], [10.17, 4.86, 10.61], [6.14, 4.73, 9.31], [5.89, 9.1, 7.13], [2.27, 5.33, 7.62], [5.06, 4.13, 6.96], [10.67, 2.5, 9.27], [3.43, 10.25, 1.51], [6.74, 6.62, 6.76], [8.11, 10.25, 6.18], [6.09, 0.42, 6.53], [10.56, 1.08, 2.18], [7.84, 1.59, 10.51], [5.81, 2.27, 8.51], [10.33, 10.47, 4.54], [10.92, 0.3, 11.05], [9.87, 7.88, 10.17], [4.07, 8.37, 11.04], [6.07, 4.96, 4.75], [4.01, 0.44, 8.03], [10.61, 9.81, 1.77], [8.71, 1.18, 7.9], [3.69, 3.74, 9.18], [5.99, 9.37, 1.94], [10.37, 5.71, 4.72], [2.79, 6.68, 1.27], [8.44, 8.53, 0.81], [1.22, 4.21, 9.81], [10.61, 8.71, 6.65], [0.11, 6.94, 0.98], [7.98, 6.76, 4.51], [10.92, 3.63, 5.91], [7.9, 10.92, 0.75], [1.86, 2.54, 4.07], [8.09, 2.03, 1.77], [3.48, 5.26, 5.29], [10.11, 8.07, 3.72], [8.36, 4.63, 6.04], [1.15, 5.29, 2.83], [9.06, 10.77, 9.59], [5.73, 1.1, 0.81], [9.16, 6.0, 2.29], [5.97, 10.08, 4.64], [1.56, 0.77, 8.96], [3.51, 11.05, 10.52], [8.3, 9.87, 3.08], [4.18, 7.1, 7.14], [0.02, 2.83, 0.4], [5.18, 6.08, 0.04], [5.96, 7.32, 9.13], [10.1, 3.41, 3.06], [1.9, 7.19, 5.75], [7.72, 6.15, 10.82], [1.05, 7.51, 8.83], [3.64, 2.79, 2.11], [1.4, 7.87, 3.16], [10.23, 5.82, 7.43], [1.33, 9.64, 5.21], [10.96, 11.31, 6.75], [2.99, 6.15, 10.02], [8.83, 1.48, 4.25], [3.82, 0.66, 3.32], [2.53, 9.69, 8.56], [3.57, 8.69, 4.26], [1.71, 0.99, 1.07], [11.29, 9.77, 9.23]], "Si": [[7.54, 9.58, 1.67], [11.23, 9.94, 5.83], [7.98, 0.57, 9.26], [1.31, 6.69, 2.01], [1.34, 8.98, 9.41], [2.51, 4.87, 9.17], [5.17, 3.75, 8.51], [3.38, 2.26, 3.62], [7.26, 5.73, 5.52], [2.04, 8.3, 4.56], [7.33, 1.14, 0.65], [9.36, 2.01, 2.8], [3.18, 9.65, 0.05], [3.73, 6.78, 11.31], [9.97, 4.9, 6.14], [6.29, 6.09, 10.19], [5.68, 7.54, 7.56], [11.16, 3.63, 10.34], [0.16, 1.29, 0.87], [5.57, 0.77, 8.01], [9.89, 9.57, 3.19], [2.87, 11.22, 8.98], [9.39, 6.63, 3.73], [2.97, 6.24, 6.49], [4.76, 4.27, 5.39], [6.5, 10.21, 6.13]], "Zr": [[3.7, 1.06, 1.16], [0.38, 3.92, 4.0], [9.09, 0.55, 5.95], [10.91, 0.59, 8.92], [4.61, 10.0, 3.27], [9.93, 9.71, 11.2], [9.51, 6.39, 0.35], [10.52, 7.56, 8.28]]}}, "density": {"method": "The volume that VASP's r²SCAN+rVV10 gave after the learned potential's quench.", "known_error": "It was 4% from the measured density (root mean square) in 45 oxide glasses and dense films.", "g_per_cm3": 2.89}, "thermal_conductivity": {"method": "Calculated by the harmonic theory of Allen and Feldman, in r²SCAN+rVV10 without spin, by our plane-wave PAW DFT code. That relaxed the cell's atoms again at its volume, to 0.003 eV/Å, and found its force constants by perturbation theory, at 500 eV and Γ. They were interpolated to 4×4×4 wavevectors, with the long-ranged forces of the Born charges. A mode's diffusivity sums its couplings to the others by the heat flux, and we gave that sum's delta function a Gaussian's standard deviation of 1.4 meV, which is four spacings of the lower half of the modes. The modes have Bose–Einstein statistics, and the structure is frozen at every temperature. Anharmonicity, the long free paths of sound waves, any electrons' heat and a film's interfaces are left out.", "known_error": "It usually reads low, and it failed its check on films. For about 55 bulk oxide glasses at room temperature, it gave a median 0.8 of the measured value, and 0.65 to 1.1 for eight in ten. About a quarter of those were measured as diffusivities, which we multiplied by our own heat capacities. For 19 oxide and nitride films the median was 0.8 too, but that range was 0.5 to 1.6, and it predicted the changes between one laboratory's films no better than assuming none. In–Zn and In–Ga–Zn oxides read 0.45 to 0.75, and no oxide of Hf or Zr could be checked. Other temperatures are nearly unchecked, and the cold values can be much lower still, as Si₃N₄'s was at 100 K.", "at_300_k_w_per_m_k": 0.714, "along_x_y_and_z_at_300_k_w_per_m_k": [0.754, 0.659, 0.728], "by_temperature_w_per_m_k": {"100 K": 0.393, "150 K": 0.52, "200 K": 0.605, "250 K": 0.666, "300 K": 0.714, "400 K": 0.782, "500 K": 0.825, "600 K": 0.855}}, "dielectric_response": {"method": "Perturbation theory in r²SCAN+rVV10 by our DFT code, on a shifted 2×2×2 mesh, with the ions' part from the harmonic modes at Γ. One soft mode can dominate that part in a cell.", "known_error": "These weren't themselves checked against measurements. In 356 oxide cells both constants were a median 2% above those of a method in VASP, whose static constant erred by about 25% against measured oxides. That one was 1.6 to 1.8 times too high for five of nine films with much La or Zr, and only 0.4 to 0.6 of the four highest measured constants, those of Nb₂O₅, SrTa₂O₆, LaLuO₃ and a bismuth borate.", "electronic_dielectric_constant": 2.61, "static_dielectric_constant": 5.97, "mean_born_charges_e": {"O": -1.81, "Si": 3.38, "Zr": 4.42}}, "run_times": ["r²SCAN+rVV10 relaxation, perturbation theory with a field and Allen–Feldman sums in our DFT code (102 atoms): 483 s on 16 vCPUs (AMD EPYC)."]}